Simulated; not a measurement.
{"formula": "CaAg0.25Pt0.75Sb", "space_group": "Pnma", "property": "random alloy", "of": {"alloy": "CaAg1-xPtxSb", "x": 0.75}, "method": {"name": "r²SCAN on a special quasirandom cell of 60 atoms, at 0 K and without the entropy of mixing", "program": "The DFT code, and icet 4.0 for the arrangement", "known_error": "We have no test on such alloys, and in our tests on eight alloys of two metals, the mixing energy missed the measured or fitted one by 17 meV per atom on average, and by 48 in Cu–Au."}, "notes": ["The formation energy is relative to fcc Ca, fcc Ag, fcc Pt and rhombohedral Sb."], "caution": "Some of these results are doubtful; see the notes after them.", "values": {"mixing_energy_meV_per_atom": 29.6, "interaction_parameter_eV_per_shared_site": 0.473, "formation_energy_eV_per_atom": -0.985, "net_spin_moment_μB_per_atom": 0.0, "density_g_per_cm3": 8.1, "volume_Å3_per_atom": 22.91, "volume_above_vegards_law_percent": -0.3}, "structure": {"cell": {"a": 7.431, "b": 4.641, "c": 7.97}, "sites": [["Ca", "4c", -0.0054, 0.25, 0.2012], [{"Ag": 0.25, "Pt": 0.75}, "4c", 0.1918, 0.25, 0.5827], ["Sb", "4c", 0.3057, 0.25, 0.9072]], "relaxed_in": "r²SCAN", "starting_structure": "one between the relaxed CaAgSb and CaPtSb, both begun in the structure of CaAgSb, which is a measured one from the Crystallography Open Database"}, "ground_state": {"method": "r²SCAN", "program": "dft", "energy_above_hull_meV_per_atom": 30}, "notes_on_the_results": {"notes": ["The cell has no gap in r²SCAN, so HSE06 wasn't run.", "CaPtSb keeps this space group, but differs much from CaAgSb in its atoms' places or its cell's shape, and the mixing energy and Vegard's law are taken from that form.", "The mixing energy takes the end members on the cell's own k-points, and would be 29.5 meV per atom with them on their usual meshes. In our tests on small cells of metals, the k-points left errors of up to 4 meV per atom in the mixing energy.", "Neither end member was found to have moments, and the cell was started with parallel spins on Pt. Another cell, which was started without spin, gave a mixing energy of 29.6 meV per atom, at x = 0.75. No other start was tried, so a lower state may exist.", "The cell ended with next to no moment.", "The structure is the supercell's average, in CaAgSb's symmetry, and the atoms lie up to 0.18 Å from its sites. A learned potential took the relaxation's first steps, and DFT finished it.", "The CaAgSb on the hull lies 7 meV per atom below a measured form, which is in space group Pnma (COD 1509165)."]}, "run_times": {"this_property": ["r²SCAN single point, 6 runs (12 atoms): from 8 s (54 k-points, light settings) to 20 s (192 k-points) on 4 vCPUs (AMD EPYC), summing to 88 s.", "r²SCAN relaxation (12 atoms, 60 k-points, 7 steps): 27 s on 4 vCPUs (AMD EPYC).", "r²SCAN single point with band energies (12 atoms, 90 k-points, bands at 112 k-points): 14 s on 16 vCPUs (AMD EPYC).", "r²SCAN single point with band energies, 3 runs (12 atoms, 90 k-points): from 14 s (bands at 7 k-points) to 17 s (bands at 15 k-points) on 4 vCPUs (AMD EPYC), summing to 47 s.", "r²SCAN+SOC single point with band energies (12 atoms, 54 k-points, bands at 15 k-points): 18 s on 16 vCPUs (AMD EPYC).", "The learned potential PET-MAD, first guess at the structure, which DFT may not use (12 atoms): 14 s on 4 vCPUs (AMD EPYC).", "r²SCAN single point, 6 runs (12 atoms): from 15 s (45 k-points, spin-polarised) to 38 s (320 k-points) on 4 vCPUs (AMD EPYC), summing to 2.5 min.", "r²SCAN single point, 4 runs: from 30 s (12 atoms, 360 k-points) to 4.0 min (60 atoms, 72 k-points) on 16 vCPUs (AMD EPYC), summing to 8.8 min.", "r²SCAN relaxation, 4 runs: from 13 s (12 atoms, 144 k-points, 5 steps) to 8.5 min (60 atoms, 36 k-points, spin-polarised, 4 steps) on 16 vCPUs (AMD EPYC), summing to 21 min.", "r²SCAN relaxation (12 atoms, 54 k-points, 7 steps): 30 s on 4 vCPUs (AMD EPYC).", "r²SCAN single point with band energies (12 atoms, 168 k-points, bands at 174 k-points): 20 s on 16 vCPUs (AMD EPYC).", "The learned potential PET-OMat, relaxations of the shaken end members, with the choice of their supercell (60 atoms): 21 s on 4 vCPUs (AMD EPYC).", "icet and the learned potential PET-OMat, search for a special quasirandom structure, and its relaxation to start DFT from (60 atoms): 36 s on 4 vCPUs (AMD EPYC).", "Together these used 8.6 vCPU-hours.", "Of these, the runs added for a random alloy's supercell (methods run: r²SCAN, a learned potential) used 8.5 vCPU-hours.", "A calculation may also rest on runs that weren't added for it.", "Its runs, timed or not, include those on its pure end members."]}}